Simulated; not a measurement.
{"formula": "KTlBa2F8", "space_group": "P2/m", "property": "electric field gradients and quadrupole couplings", "method": {"name": "r²SCAN", "program": "dft", "known_error": "In our tests on 74 crystals, 83 quadrupole couplings of various elements lay typically 10% from the measured ones, and within 25% four times in five, though small ones can be far off."}, "notes": ["The gradients are for atoms at rest. Vzz is the tensor's principal value of largest size. A coupling is the size of eQVzz/h, for the isotope's tabulated quadrupole moment Q (Stone, IAEA, INDC(NDS)-0833, 2021). A site's number counts its element's sites in the structure's order.", "Spin–orbit coupling is left out, which can move the gradients at and beside Tl. In our tests it moved some heavy elements' by next to nothing, and Bi's in Bi₂Se₃ by over half.", "We haven't compared a gradient at Tl with measurement, so the known error doesn't cover it.", "The remaining notes are on the crystal's structure and ground state.", "The gap of a halide in r²SCAN is typically 25 to 35% too narrow, by our tests."], "structure": {"cell": {"a": 4.333, "b": 8.449, "c": 5.938, "beta": 94.72}, "sites": [["K", "1a", 0, 0, 0], ["Tl", "1b", 0, 0.5, 0], ["Ba", "2l", 0.5, 0.2494, 0.5], ["F", "2m", 0.4791, 0, 0.7386], ["F", "2n", 0.4466, 0.5, 0.2135], ["F", "4o", 0.0337, 0.2981, 0.7653]], "relaxed_in": "r²SCAN", "starting_structure": "a calculated one from the Alexandria database"}, "values": {"sites": {"K": {"Vzz_1e21_V_per_m2": -2.82, "asymmetry": 0.23, "Vzz_axis": "along a", "isotope": "39K", "quadrupole_coupling_size_MHz": 4.11, "highest_NQR_line_MHz": 2.07}, "Tl": {"Vzz_1e21_V_per_m2": 22.6, "asymmetry": 0.14}, "Ba": {"Vzz_1e21_V_per_m2": 8.35, "asymmetry": 0.17, "isotope": "137Ba", "quadrupole_coupling_size_MHz": 47.7, "highest_NQR_line_MHz": 23.9}, "F1": {"Vzz_1e21_V_per_m2": -1.29, "asymmetry": 0.73}, "F2": {"Vzz_1e21_V_per_m2": 8.6, "asymmetry": 0.15}, "F3": {"Vzz_1e21_V_per_m2": 9.33, "asymmetry": 0.04}}}, "ground_state": {"method": "r²SCAN", "program": "dft", "energy_above_hull_meV_per_atom": 57, "magnetic_order": "none"}, "run_times": {"this_property": ["r²SCAN single point with electric field gradients (12 atoms, 180 k-points): 39 s on 4 vCPUs (Intel Xeon)."]}}